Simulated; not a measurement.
{"material": "amorphous Al₄₅Ge₃₉B₁₆ oxide", "family": "silicate glasses and oxynitrides", "design": {"base": "Al", "second": "B", "second_percent": 16, "third": "Ge", "third_percent": 39, "fourth": null, "fourth_percent": 0, "nitrogen": 0}, "nominal_atomic_percent": {"Al": 16.7, "B": 5.94, "Ge": 14.47, "O": 62.89}, "method": "One cell of this glass, which learned potentials quenched from the melt and DFT then relaxed. One cell's values scatter about the glass's. Springs kept the hot anions from pairing. So fast a quench leaves more disorder than a real glass has, and the composition may really crystallise or unmix. VASP then calculated the cells in r²SCAN+rVV10 at one k-point, without spin. A cell counts as relaxed if no force is over 0.15 eV/Å. A learned potential proposes how the ions follow a strain or a field, and directions in which it slides are pinned. That can leave one cell's modulus a fifth too high. The moduli are Voigt's averages, an upper bound. Neighbours are counted within 1.32 times the cation's usual distance to its three nearest anions, and their means are over the cations. The mean bond length averages each kind of bond's median. The formation energy is from the elements' crystals and molecules, whose runs had their own cutoff and k-meshes, with no correction. The electrons' responses are plain r²SCAN's. The spectrum is of independent electrons on a finer mesh, with the empty bands raised by HSE06's shift. Tauc's line is fitted where α is 30,000 to 200,000 per cm, and no gap is given where it ends well below the cells' lowest transitions. The index is at 633 nm, from ε∞ in a finite field, with that spectrum's dispersion.", "check_against_measurements": {"summary": "Against measurements on dense films and bulk glasses of oxides and oxynitrides, this method's mean error, and its root-mean-square error in a change, were: density 1% low and 5% (45 cases); Young's modulus 18% low and 21% (29 cases); index 1% high and 3% (34 cases); dielectric constant κ 3% low and 37% (76 cases); Tauc gap 13% low and 23% (31 cases, and 1 with no value). Over amorphous materials of all sorts, they were 1% high and 2% for 50 bond lengths, and 1% high and 13% for 53 coordination numbers. No formation energy or thermal conductivity was compared.", "properties": {"density": {"bar": "met", "least_change_taken_as_resolved": "12%"}, "Young's modulus": {"bar": "missed, with an error in a change of 21% (23% among films), against a bar of 11% and 64% for predicting no change", "least_change_taken_as_resolved": "26%"}, "refractive index": {"bar": "missed, with an error in a change of 4.1% among films, against a bar of 3.5% and 19% for predicting no change", "least_change_taken_as_resolved": "7%"}, "dielectric constant κ": {"bar": "missed, with an error in a change of 37% (45% among films), against a bar of 15% and 90% for predicting no change", "least_change_taken_as_resolved": "57%"}, "Tauc gap": {"bar": "missed, with an error in a change of 23%, against a bar of 9% and 39% for predicting no change", "least_change_taken_as_resolved": "26%"}, "mean bond length": {"bar": "missed, with an error in a change of 2.7% among films, against a bar of 2% and 22% for predicting no change", "least_change_taken_as_resolved": "4%"}, "mean coordination number": {"bar": "missed, with an error in a change of 13% (15% among films), against a bar of 10% and 69% for predicting no change", "least_change_taken_as_resolved": "17%"}}}, "atoms_in_the_cell": {"Al": 16, "B": 6, "Ge": 14, "O": 61}, "density_g_per_cm3": 3.578, "youngs_modulus_gpa": 83.303, "mean_coordination": 4.194, "mean_bond_length_angstrom": 1.743, "formation_energy_ev_per_atom": -2.439, "static_dielectric_constant": 8.142, "refractive_index": 1.686, "tauc_gap_ev": 4.84, "bulk_modulus_gpa": 53.031, "shear_modulus_gpa": 33.639, "electronic_dielectric_constant": 2.793, "hse06_gap_between_levels_at_gamma_ev": 4.434, "failures": [], "structure_from_the_learned_potential": {"cubic_cell_side_angstrom": 10.525, "positions_angstrom": {"Al": [[0.968, 9.958, 2.229], [4.29, 10.398, 9.933], [1.367, 2.29, 0.243], [4.911, 6.846, 6.78], [8.78, 6.158, 3.347], [1.821, 5.792, 6.632], [6.334, 1.996, 0.842], [8.359, 3.336, 3.699], [6.726, 1.032, 5.641], [3.98, 3.121, 10.444], [1.903, 0.979, 8.363], [6.113, 8.551, 0.145], [9.757, 1.715, 6.602], [3.25, 7.829, 1.265], [1.095, 9.951, 5.788], [3.285, 3.381, 7.678]], "B": [[8.633, 5.932, 8.362], [4.755, 0.545, 3.987], [3.535, 0.731, 6.153], [6.981, 5.903, 4.87], [8.382, 3.697, 7.83], [6.005, 4.031, 2.098]], "Ge": [[5.95, 6.74, 2.41], [6.169, 3.822, 6.374], [0.195, 4.943, 1.498], [7.037, 9.932, 2.692], [10.428, 7.897, 7.839], [10.052, 10.169, 9.984], [8.447, 6.74, 0.313], [4.46, 6.119, 9.704], [9.342, 0.375, 4.018], [1.107, 3.697, 5.15], [1.211, 6.906, 3.502], [3.844, 8.403, 4.337], [7.18, 0.631, 8.898], [2.869, 2.11, 2.657]], "O": [[4.665, 0.978, 5.392], [2.202, 7.801, 4.685], [3.135, 1.593, 7.127], [4.532, 3.538, 6.476], [8.007, 5.04, 4.567], [10.106, 10.023, 1.183], [0.333, 8.793, 9.281], [1.606, 5.61, 2.359], [8.531, 9.486, 3.423], [7.048, 3.199, 2.39], [1.794, 8.387, 2.164], [8.802, 7.232, 7.992], [4.31, 9.014, 0.511], [9.033, 2.539, 7.883], [7.255, 2.02, 9.903], [8.639, 0.654, 5.639], [10.076, 2.946, 5.303], [7.738, 6.244, 1.885], [8.061, 5.604, 9.572], [0.231, 3.552, 0.529], [6.872, 0.429, 1.376], [1.13, 5.471, 4.968], [0.523, 10.343, 4.039], [0.054, 8.71, 6.326], [5.286, 7.05, 8.483], [5.424, 3.656, 0.911], [4.171, 4.409, 9.182], [6.526, 0.873, 7.321], [6.997, 3.758, 7.873], [4.94, 8.145, 5.626], [4.004, 9.947, 3.531], [1.784, 0.981, 1.769], [0.677, 0.785, 6.933], [3.473, 5.985, 6.782], [0.928, 6.527, 7.857], [0.601, 1.062, 9.701], [4.67, 1.487, 0.056], [2.503, 2.597, 9.272], [7.017, 2.782, 5.18], [5.982, 9.912, 9.459], [2.817, 10.136, 5.856], [4.19, 7.324, 2.842], [4.491, 1.657, 3.064], [7.886, 8.313, 10.499], [9.026, 4.891, 7.575], [9.594, 4.576, 2.856], [2.898, 10.27, 8.995], [8.755, 10.391, 8.839], [5.568, 5.051, 2.876], [10.124, 6.402, 0.705], [5.649, 6.704, 0.499], [10.061, 7.277, 3.597], [9.034, 1.792, 3.14], [6.312, 8.501, 2.041], [6.247, 0.23, 4.063], [2.111, 2.741, 4.101], [1.773, 3.925, 6.812], [2.766, 3.165, 1.245], [6.936, 7.002, 4.074], [6.175, 5.652, 5.952], [3.041, 6.571, 0.057]]}}, "structure_relaxed_by_dft": {"cubic_cell_side_angstrom": 10.492, "positions_angstrom": {"Al": [[0.967, 9.923, 2.233], [4.279, 10.354, 9.907], [1.358, 2.262, 0.247], [4.914, 6.867, 6.744], [8.744, 6.135, 3.329], [1.795, 5.787, 6.658], [6.334, 2.004, 0.855], [8.347, 3.326, 3.693], [6.709, 1.021, 5.623], [3.965, 3.107, 10.414], [1.896, 0.95, 8.346], [6.106, 8.522, 0.142], [9.734, 1.709, 6.602], [3.231, 7.787, 1.253], [1.127, 9.892, 5.769], [3.274, 3.354, 7.667]], "B": [[8.554, 5.928, 8.287], [4.758, 0.569, 3.953], [3.56, 0.729, 6.145], [6.974, 5.885, 4.861], [8.303, 3.686, 7.788], [5.982, 4.019, 2.105]], "Ge": [[5.933, 6.715, 2.403], [6.105, 3.803, 6.325], [0.214, 4.916, 1.49], [7.048, 9.893, 2.676], [10.374, 7.855, 7.851], [9.992, 10.121, 9.984], [8.433, 6.703, 0.298], [4.463, 6.094, 9.655], [9.326, 0.369, 4.022], [1.103, 3.702, 5.142], [1.21, 6.878, 3.508], [3.832, 8.413, 4.316], [7.156, 0.646, 8.872], [2.868, 2.116, 2.652]], "O": [[4.673, 1.0, 5.367], [2.179, 7.843, 4.664], [3.157, 1.581, 7.129], [4.453, 3.59, 6.401], [7.99, 5.004, 4.556], [10.048, 10.014, 1.223], [0.307, 8.729, 9.309], [1.633, 5.588, 2.355], [8.518, 9.431, 3.45], [7.035, 3.183, 2.376], [1.787, 8.36, 2.14], [8.721, 7.236, 7.928], [4.301, 8.974, 0.511], [8.992, 2.546, 7.865], [7.247, 2.037, 9.879], [8.614, 0.654, 5.642], [10.04, 2.94, 5.301], [7.712, 6.188, 1.862], [8.03, 5.577, 9.518], [0.214, 3.521, 0.518], [6.868, 0.425, 1.359], [1.14, 5.482, 4.97], [0.544, 10.301, 4.038], [0.092, 8.674, 6.35], [5.322, 7.016, 8.447], [5.396, 3.657, 0.913], [4.152, 4.377, 9.133], [6.478, 0.88, 7.301], [6.911, 3.718, 7.839], [4.973, 8.151, 5.573], [3.976, 9.957, 3.496], [1.784, 0.977, 1.769], [0.696, 0.782, 6.907], [3.428, 6.095, 6.769], [0.848, 6.438, 7.892], [0.601, 1.029, 9.677], [4.659, 1.477, 0.063], [2.491, 2.567, 9.257], [6.984, 2.765, 5.15], [5.969, 9.879, 9.433], [2.845, 10.097, 5.847], [4.174, 7.308, 2.833], [4.51, 1.694, 3.042], [7.884, 8.294, 10.477], [8.906, 4.892, 7.471], [9.584, 4.553, 2.856], [2.897, 10.202, 8.955], [8.731, 10.366, 8.795], [5.544, 5.031, 2.899], [10.114, 6.376, 0.69], [5.637, 6.675, 0.492], [10.026, 7.253, 3.582], [9.022, 1.783, 3.132], [6.305, 8.471, 2.03], [6.242, 0.225, 4.04], [2.103, 2.724, 4.103], [1.772, 3.928, 6.811], [2.746, 3.169, 1.241], [6.962, 6.979, 4.05], [6.143, 5.643, 5.927], [3.034, 6.533, 0.036]]}}, "run_times": ["melt and quench on the learned potential PET-MAD-S 1.6 (with VASP's single points, to correct its pressure), 6 runs (97 to 100 atoms): 5,701 to 7,486 s each on 4 vCPUs (AMD EPYC).", "r²SCAN+rVV10 relaxation in VASP, 6 runs (97 to 100 atoms): 433 to 2,317 s each on 16 vCPUs (AMD EPYC).", "r²SCAN response to a field in VASP, 4 runs (97 to 100 atoms): 971 to 3,506 s each on 16 vCPUs (AMD EPYC).", "r²SCAN+rVV10 force constants in VASP, 4 runs (97 to 100 atoms): 698 to 1,439 s each on 16 vCPUs (AMD EPYC).", "r²SCAN+rVV10 elastic constants in VASP, 6 runs (97 to 100 atoms): 1,147 to 2,017 s each on 16 vCPUs (AMD EPYC, Intel Xeon).", "HSE06 levels in VASP, 4 runs (97 to 100 atoms): 146 to 198 s each on 16 vCPUs (AMD EPYC).", "r²SCAN optical spectrum in VASP, 4 runs (97 to 100 atoms): 375 to 757 s each on 16 vCPUs (AMD EPYC, Intel Xeon)."]}